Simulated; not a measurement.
{"series": "O₂ molecules in amorphous Ga–Zn oxide (Ga:Zn = 1:1)", "what_changes": "the site", "about": "These values are gathered from the members' own records, and the series may have further members that aren't given here. A pair of members is compared in the methods that have both. The methods disagree on it if two put it in opposite orders, each by more than any stated margin, and it's otherwise too close to tell if one is within that margin. Signs are counted likewise. A percentage is null where the mean size is within the margin. Agreement between methods doesn't show that they're right.", "quantities": [{"quantity": "the barrier of the lowest hop found at charge 0 (O₂ moves to another place), in eV", "methods_and_checks": ["Plane-wave PAW DFT in our DFT code, in periodic amorphous cells of about 72 metal atoms that a learned potential quenched and r²SCAN relaxed. r²SCAN found the structures, and the hybrids are single points there. DD-PBE0 has 1/ε∞ of exact exchange, and HISS is a double range-separated hybrid. Each site is an O that was chosen beside its cell's widest void. \"HSE06, relaxed\" is no single point, but has each structure converged again in HSE06. At each charge DFT relaxed starting structures about the site. Where a first round of those gave a form of the wanted sort, with an even number of electrons, a learned potential proposed more. The lowest form of that sort was taken, which needn't be the lowest in the cell. Where hops were searched, it then settled, step by step, into any lower minimum that it reaches with its charge kept, either over less than 0.2 eV or, if that minimum is no hop away, by a way no higher than its lowest hop. The film wasn't annealed about it. The two added O stay bonded: as a molecule at 0, a superoxide at −1 and a peroxide at −2. Unlike other even forms, the molecule was relaxed with spin, as a triplet, and has to keep at least 1.4 of its spin of 2 on its own atoms. Two separate added O may lie lower, and so may the charge −4, as two oxide ions. The first starts lay within about 3.5 Å of the chosen O, and were followed wherever they relaxed to. No dispersion correction was added, which would lower a molecule's energy in the film. Its turning and rattling are treated as harmonic vibrations, which is crude in a wide void. A hop moves the defect by over 1.5 Å, or changes which anions are bonded to each other. It keeps its charge all the way, and in r²SCAN has a barrier back of at least 0.15 eV. Ways on which the charge leaves for a band weren't aimed at, and don't count. A hop may only cross the void that it's in, and leaving that can take several times as much, so the lowest doesn't show how mobile it is. It starts beside its cell's widest void, so the barriers to leaving that are probably higher than those between narrower places. Only the triplet's moves to other voids were aimed at, and at most sites only to those in which the molecule has at least 1.6 of its spin. That shuts out narrow voids, and any where it shares its spin with the film's O. A way counts if it keeps 1.4 at every minimum, though it may have less at a saddle. Splitting, or bonding to the film's O as a singlet, may be easier. A hop's barrier is r²SCAN's highest saddle over the start, with no zero-point energy or correction for images. Where it has several, those within 0.1 eV of that one were tested too, and some lower ones, as where its prefactor is large. Its rate adds the waiting time over any of them that lengthens the wait by a quarter or more in some method. An untested one may still be the slowest. A rate is along that one way, and counts no time in any minimum but the start. A hop's end may fall further. A single hop may be undone, so these aren't the activation energies of diffusion. A hop is a site's lowest of its sort in r²SCAN, even where the defect would sooner ionise. A site has no value where none of that sort was converged, and may have none where its search suggests a lower one, so those that have one needn't be typical. Nor has it one in a method in which the hop is shallow, with a filled level at its start or a counted saddle over the conduction edge or within 0.3 eV of it. Of a site's hops that end with the same sort of bonds among anions, only the lowest counts, and none does where a lower way was left unjoined. At 14 sites of seven such defects in two compositions, r²SCAN's search was repeated with about twice the starts and paths. Two, of F and Cl in an O's place, found lower starts and hadn't ended. Of the others' 14 lowest barriers, eight stayed within 0.05 eV, and six fell, by 3 to 23%, so a lower hop is often missed. Converged again in cells four times as large, in r²SCAN at the lower cutoff, 13 barriers moved by 0.06 eV (root mean square; 4% of their mean), and one of them by about 20%. Another, which moves 26 atoms, didn't converge there. At the same structures, 94 r²SCAN barriers, none of them O₂'s, differed in VASP by 0.05 eV (root mean square; 4% of their mean), and the oxide ion's by 9%. Against the RPA at the same structures, 131 barriers of F, Cl, N₂ and the oxide ion differed by 8% in r²SCAN, 4% in HSE06, 5% in DD-PBE0 and 14% in HISS (root mean squares, over their mean of 1.3 eV). These defects' prefactors weren't tested, and nor was the harmonic approximation. We know of no measured barrier or rate that is surely this defect's, so these values are unchecked."], "members": [{"member": "cell 1, site 121", "note": "With electrons at the conduction edge, in some method it may sooner change its charge.", "r²SCAN": 2.05, "HSE06": 2.22, "DD-PBE0": 2.25, "HISS": 2.35, "HSE06, relaxed": 2.2}, {"member": "cell 2, site 75", "note": "With electrons at the conduction edge, in some method it may sooner change its charge.", "r²SCAN": 0.62, "HSE06": 0.57, "DD-PBE0": 0.52, "HISS": 0.45, "HSE06, relaxed": 0.59}, {"member": "cell 3, site 139", "note": "With electrons at the conduction edge, in some method it may sooner change its charge.", "r²SCAN": 1.24, "HSE06": 1.47, "DD-PBE0": 1.5, "HISS": 1.58, "HSE06, relaxed": 1.45}, {"member": "cell 4, site 159", "note": "With electrons at the conduction edge, in some method it may sooner change its charge.", "r²SCAN": 1.11, "HSE06": 1.07, "DD-PBE0": 1.03, "HISS": 0.97, "HSE06, relaxed": 1.07}, {"member": "cell 5, site 101", "note": "With electrons at the conduction edge, in some method it may sooner change its charge.", "r²SCAN": 1.39, "HSE06": 1.38, "DD-PBE0": 1.37, "HISS": 1.43, "HSE06, relaxed": 1.38}, {"member": "cell 6, site 73", "note": "With electrons at the conduction edge, in some method it may sooner change its charge.", "r²SCAN": 1.12, "HSE06": 1.19, "DD-PBE0": 1.23, "HISS": 1.28, "HSE06, relaxed": 1.19}, {"member": "cell 8, site 145", "note": "With electrons at the conduction edge, in some method it may sooner change its charge.", "r²SCAN": 0.88, "HSE06": 0.98, "DD-PBE0": 0.97, "HISS": 0.99, "HSE06, relaxed": 0.97}], "agreement": {"margin": 0.05, "all methods": {"on_each_member's_sign": {"agree": 7, "disagree": 0}, "on_each_pair's_order": {"agree": 18, "disagree": 1, "too_close_to_tell": 2}}, "HSE06 against r²SCAN": {"on_each_member's_sign": {"agree": 7, "disagree": 0}, "on_each_pair's_order": {"agree": 19, "disagree": 1, "too_close_to_tell": 1}, "mean_difference": 0.0671, "mean_absolute_difference_as_percent_of_the_mean_size": 8.0, "mean_absolute_difference_in_changes_between_members_as_percent_of_their_mean_size": 25.2}, "DD-PBE0 against r²SCAN": {"on_each_member's_sign": {"agree": 7, "disagree": 0}, "on_each_pair's_order": {"agree": 19, "disagree": 1, "too_close_to_tell": 1}, "mean_difference": 0.0657, "mean_absolute_difference_as_percent_of_the_mean_size": 10.2, "mean_absolute_difference_in_changes_between_members_as_percent_of_their_mean_size": 32.5}, "HISS against r²SCAN": {"on_each_member's_sign": {"agree": 7, "disagree": 0}, "on_each_pair's_order": {"agree": 18, "disagree": 1, "too_close_to_tell": 2}, "mean_difference": 0.0914, "mean_absolute_difference_as_percent_of_the_mean_size": 15.0, "mean_absolute_difference_in_changes_between_members_as_percent_of_their_mean_size": 46.5}, "HSE06, relaxed against r²SCAN": {"on_each_member's_sign": {"agree": 7, "disagree": 0}, "on_each_pair's_order": {"agree": 19, "disagree": 1, "too_close_to_tell": 1}, "mean_difference": 0.0629, "mean_absolute_difference_as_percent_of_the_mean_size": 7.1, "mean_absolute_difference_in_changes_between_members_as_percent_of_their_mean_size": 22.2}}}, {"quantity": "the level (0/−2) from the conduction edge, in eV", "methods_and_checks": ["Plane-wave PAW DFT in our DFT code, in periodic amorphous cells of about 72 metal atoms that a learned potential quenched and r²SCAN relaxed. r²SCAN found the structures, and the hybrids are single points there. DD-PBE0 has 1/ε∞ of exact exchange, and HISS is a double range-separated hybrid. Each site is an O that was chosen beside its cell's widest void. \"HSE06, relaxed\" is no single point, but has each structure converged again in HSE06. At each charge DFT relaxed starting structures about the site. Where a first round of those gave a form of the wanted sort, with an even number of electrons, a learned potential proposed more. The lowest form of that sort was taken, which needn't be the lowest in the cell. Where hops were searched, it then settled, step by step, into any lower minimum that it reaches with its charge kept, either over less than 0.2 eV or, if that minimum is no hop away, by a way no higher than its lowest hop. The film wasn't annealed about it. The two added O stay bonded: as a molecule at 0, a superoxide at −1 and a peroxide at −2. Unlike other even forms, the molecule was relaxed with spin, as a triplet, and has to keep at least 1.4 of its spin of 2 on its own atoms. Two separate added O may lie lower, and so may the charge −4, as two oxide ions. The first starts lay within about 3.5 Å of the chosen O, and were followed wherever they relaxed to. No dispersion correction was added, which would lower a molecule's energy in the film. Its turning and rattling are treated as harmonic vibrations, which is crude in a wide void. A formation energy has the Fermi level at the same method's conduction edge, counts O from ½O₂ at rest, and has Kumagai and Oba's correction for a charge's images. A level (q/q′) is the Fermi level at which those charges' lowest forms tie. Unless they say otherwise, levels are counted from the same method's conduction edge in the perfect cell, with its atoms at rest, so a positive one is in the band. The valence edge is that cell's highest filled level, and a level under it means that the holes would rather be in the band. Two charges' forms may lie at different places, and what is calculated from both then includes the energy of that move. A site that has no such form, as one that traps nothing, has no value. At 30 sites of ten such defects in three compositions, r²SCAN's search was repeated with up to twice the starts and other random shakes. Of their 55 forms, 51 kept their energy within 0.05 eV. The other four differed by 0.3 to 0.5 eV (20 to 35% of r²SCAN's mean gap), two each way, so a search can miss a lower form. In cells four times as large, relaxed again in r²SCAN at the lower cutoff and with no new search, 55 formation energies moved by 0.13 eV, and 39 levels by 0.12 (root mean squares; both about 9% of that gap). Those of charged added O, of two holes and of two trapped electrons moved by up to 0.5. At the same structures, 16 r²SCAN levels differed in VASP by 0.04 eV, and 47 formation energies by 0.08 (root mean squares; 3 and 6% of that gap). From each method's conduction edge, 27 two-electron levels of added O, and of N, F or Cl in an O's place, lay on average 0.60 eV higher in r²SCAN than in the RPA with G₀W₀'s edge, and 0.42 higher in HSE06 (20 and 14% of G₀W₀'s gap). DD-PBE0's and HISS's differed from the RPA's by 2 and 4% of it (root mean squares). No energy or level of this defect in an amorphous film was compared with a measurement, so those and their trends with composition are unchecked. We found no sound measured energy of a peroxide of In, Ga or Zn. In crystals, the enthalpies of making Li₂O₂, SrO₂ and BaO₂ from their metals' oxides and O₂ were compared with measured ones, at 298 K and with r²SCAN's harmonic modes. HSE06's were too high by 0.29 eV for each added O (a root mean square; 49% of their size), which misses our bar of 0.2 eV, DD-PBE0's by 49%, HISS's by 41% and r²SCAN's by 27%. HSE06's changes between metals were off by 17% of the measured changes, within our bar of 50%. HSE06's gap of amorphous InGaZnO₄ is 21% under measured ones, and DD-PBE0's and HISS's are 8 to 9% over."], "members": [{"member": "cell 1, site 121", "note": "Its charges' forms lie 2.4 Å apart.", "r²SCAN": -0.78, "HSE06": -1.07, "DD-PBE0": -1.58, "HISS": -1.48, "HSE06, relaxed": -1.08}, {"member": "cell 2, site 75", "r²SCAN": -0.79, "HSE06": -1.11, "DD-PBE0": -1.67, "HISS": -1.63, "HSE06, relaxed": -1.11}, {"member": "cell 3, site 139", "note": "Its charges' forms lie 5.5 Å apart.", "r²SCAN": -0.7, "HSE06": -0.96, "DD-PBE0": -1.51, "HISS": -1.41, "HSE06, relaxed": -0.99}, {"member": "cell 4, site 159", "note": "Its charges' forms lie 5.1 Å apart.", "r²SCAN": -0.66, "HSE06": -0.95, "DD-PBE0": -1.46, "HISS": -1.37, "HSE06, relaxed": -0.95}, {"member": "cell 5, site 101", "r²SCAN": -0.56, "HSE06": -0.81, "DD-PBE0": -1.32, "HISS": -1.2, "HSE06, relaxed": -0.83}, {"member": "cell 6, site 73", "note": "Its charges' forms lie 4.3 Å apart.", "r²SCAN": -0.83, "HSE06": -1.1, "DD-PBE0": -1.61, "HISS": -1.48, "HSE06, relaxed": -1.11}, {"member": "cell 7, site 116", "note": "Its charges' forms lie 2.6 Å apart.", "r²SCAN": -0.58, "HSE06": -0.85, "DD-PBE0": -1.38, "HISS": -1.28, "HSE06, relaxed": -0.86}, {"member": "cell 8, site 145", "r²SCAN": -0.55, "HSE06": -0.77, "DD-PBE0": -1.25, "HISS": -1.07, "HSE06, relaxed": -0.79}], "agreement": {"margin": 0.05, "all methods": {"on_each_member's_sign": {"agree": 8, "disagree": 0}, "on_each_pair's_order": {"agree": 21, "disagree": 0, "too_close_to_tell": 7}}, "HSE06 against r²SCAN": {"on_each_member's_sign": {"agree": 8, "disagree": 0}, "on_each_pair's_order": {"agree": 21, "disagree": 0, "too_close_to_tell": 7}, "mean_difference": -0.271, "mean_absolute_difference_as_percent_of_the_mean_size": 39.8, "mean_absolute_difference_in_changes_between_members_as_percent_of_their_mean_size": 26.4}, "DD-PBE0 against r²SCAN": {"on_each_member's_sign": {"agree": 8, "disagree": 0}, "on_each_pair's_order": {"agree": 21, "disagree": 0, "too_close_to_tell": 7}, "mean_difference": -0.791, "mean_absolute_difference_as_percent_of_the_mean_size": 116.1, "mean_absolute_difference_in_changes_between_members_as_percent_of_their_mean_size": 41.9}, "HISS against r²SCAN": {"on_each_member's_sign": {"agree": 8, "disagree": 0}, "on_each_pair's_order": {"agree": 21, "disagree": 0, "too_close_to_tell": 7}, "mean_difference": -0.684, "mean_absolute_difference_as_percent_of_the_mean_size": 100.4, "mean_absolute_difference_in_changes_between_members_as_percent_of_their_mean_size": 73.9}, "HSE06, relaxed against r²SCAN": {"on_each_member's_sign": {"agree": 8, "disagree": 0}, "on_each_pair's_order": {"agree": 21, "disagree": 0, "too_close_to_tell": 7}, "mean_difference": -0.284, "mean_absolute_difference_as_percent_of_the_mean_size": 41.7, "mean_absolute_difference_in_changes_between_members_as_percent_of_their_mean_size": 20.0}}}, {"quantity": "the level (0/−1) from the conduction edge, in eV", "methods_and_checks": ["Plane-wave PAW DFT in our DFT code, in periodic amorphous cells of about 72 metal atoms that a learned potential quenched and r²SCAN relaxed. r²SCAN found the structures, and the hybrids are single points there. DD-PBE0 has 1/ε∞ of exact exchange, and HISS is a double range-separated hybrid. Each site is an O that was chosen beside its cell's widest void. \"HSE06, relaxed\" is no single point, but has each structure converged again in HSE06. At each charge DFT relaxed starting structures about the site. Where a first round of those gave a form of the wanted sort, with an even number of electrons, a learned potential proposed more. The lowest form of that sort was taken, which needn't be the lowest in the cell. Where hops were searched, it then settled, step by step, into any lower minimum that it reaches with its charge kept, either over less than 0.2 eV or, if that minimum is no hop away, by a way no higher than its lowest hop. The film wasn't annealed about it. The two added O stay bonded: as a molecule at 0, a superoxide at −1 and a peroxide at −2. Unlike other even forms, the molecule was relaxed with spin, as a triplet, and has to keep at least 1.4 of its spin of 2 on its own atoms. Two separate added O may lie lower, and so may the charge −4, as two oxide ions. The first starts lay within about 3.5 Å of the chosen O, and were followed wherever they relaxed to. No dispersion correction was added, which would lower a molecule's energy in the film. Its turning and rattling are treated as harmonic vibrations, which is crude in a wide void. A formation energy has the Fermi level at the same method's conduction edge, counts O from ½O₂ at rest, and has Kumagai and Oba's correction for a charge's images. A level (q/q′) is the Fermi level at which those charges' lowest forms tie. Unless they say otherwise, levels are counted from the same method's conduction edge in the perfect cell, with its atoms at rest, so a positive one is in the band. The valence edge is that cell's highest filled level, and a level under it means that the holes would rather be in the band. Two charges' forms may lie at different places, and what is calculated from both then includes the energy of that move. A site that has no such form, as one that traps nothing, has no value. At 30 sites of ten such defects in three compositions, r²SCAN's search was repeated with up to twice the starts and other random shakes. Of their 55 forms, 51 kept their energy within 0.05 eV. The other four differed by 0.3 to 0.5 eV (20 to 35% of r²SCAN's mean gap), two each way, so a search can miss a lower form. In cells four times as large, relaxed again in r²SCAN at the lower cutoff and with no new search, 55 formation energies moved by 0.13 eV, and 39 levels by 0.12 (root mean squares; both about 9% of that gap). Those of charged added O, of two holes and of two trapped electrons moved by up to 0.5. At the same structures, 16 r²SCAN levels differed in VASP by 0.04 eV, and 47 formation energies by 0.08 (root mean squares; 3 and 6% of that gap). From each method's conduction edge, 27 two-electron levels of added O, and of N, F or Cl in an O's place, lay on average 0.60 eV higher in r²SCAN than in the RPA with G₀W₀'s edge, and 0.42 higher in HSE06 (20 and 14% of G₀W₀'s gap). DD-PBE0's and HISS's differed from the RPA's by 2 and 4% of it (root mean squares). No energy or level of this defect in an amorphous film was compared with a measurement, so those and their trends with composition are unchecked. We found no sound measured energy of a peroxide of In, Ga or Zn. In crystals, the enthalpies of making Li₂O₂, SrO₂ and BaO₂ from their metals' oxides and O₂ were compared with measured ones, at 298 K and with r²SCAN's harmonic modes. HSE06's were too high by 0.29 eV for each added O (a root mean square; 49% of their size), which misses our bar of 0.2 eV, DD-PBE0's by 49%, HISS's by 41% and r²SCAN's by 27%. HSE06's changes between metals were off by 17% of the measured changes, within our bar of 50%. HSE06's gap of amorphous InGaZnO₄ is 21% under measured ones, and DD-PBE0's and HISS's are 8 to 9% over."], "members": [{"member": "cell 1, site 121", "note": "Its charges' forms lie 6.2 Å apart.", "r²SCAN": -0.39, "HSE06": -0.69, "DD-PBE0": -1.18, "HISS": -1.03, "HSE06, relaxed": -0.7}, {"member": "cell 2, site 75", "r²SCAN": -0.99, "HSE06": -1.4, "DD-PBE0": -1.97, "HISS": -1.99, "HSE06, relaxed": -1.39}, {"member": "cell 3, site 139", "note": "Its charges' forms lie 5.8 Å apart.", "r²SCAN": -0.86, "HSE06": -1.03, "DD-PBE0": -1.55, "HISS": -1.39, "HSE06, relaxed": -1.08}, {"member": "cell 4, site 159", "note": "Its charges' forms lie 5.1 Å apart.", "r²SCAN": -0.77, "HSE06": -1.08, "DD-PBE0": -1.59, "HISS": -1.49, "HSE06, relaxed": -1.08}, {"member": "cell 5, site 101", "r²SCAN": -0.37, "HSE06": -0.66, "DD-PBE0": -1.2, "HISS": -1.12, "HSE06, relaxed": -0.68}, {"member": "cell 6, site 73", "note": "Its charges' forms lie 3.9 Å apart.", "r²SCAN": -0.75, "HSE06": -0.98, "DD-PBE0": -1.47, "HISS": -1.36, "HSE06, relaxed": -1.0}, {"member": "cell 7, site 116", "note": "Its charges' forms lie 2.4 Å apart.", "r²SCAN": -0.91, "HSE06": -1.19, "DD-PBE0": -1.73, "HISS": -1.64, "HSE06, relaxed": -1.2}, {"member": "cell 8, site 145", "r²SCAN": -0.6, "HSE06": -0.85, "DD-PBE0": -1.33, "HISS": -1.15, "HSE06, relaxed": -0.87}], "agreement": {"margin": 0.05, "all methods": {"on_each_member's_sign": {"agree": 8, "disagree": 0}, "on_each_pair's_order": {"agree": 22, "disagree": 1, "too_close_to_tell": 5}}, "HSE06 against r²SCAN": {"on_each_member's_sign": {"agree": 8, "disagree": 0}, "on_each_pair's_order": {"agree": 23, "disagree": 0, "too_close_to_tell": 5}, "mean_difference": -0.28, "mean_absolute_difference_as_percent_of_the_mean_size": 39.7, "mean_absolute_difference_in_changes_between_members_as_percent_of_their_mean_size": 28.9}, "DD-PBE0 against r²SCAN": {"on_each_member's_sign": {"agree": 8, "disagree": 0}, "on_each_pair's_order": {"agree": 24, "disagree": 0, "too_close_to_tell": 4}, "mean_difference": -0.797, "mean_absolute_difference_as_percent_of_the_mean_size": 113.1, "mean_absolute_difference_in_changes_between_members_as_percent_of_their_mean_size": 37.2}, "HISS against r²SCAN": {"on_each_member's_sign": {"agree": 8, "disagree": 0}, "on_each_pair's_order": {"agree": 22, "disagree": 1, "too_close_to_tell": 5}, "mean_difference": -0.691, "mean_absolute_difference_as_percent_of_the_mean_size": 98.0, "mean_absolute_difference_in_changes_between_members_as_percent_of_their_mean_size": 61.1}, "HSE06, relaxed against r²SCAN": {"on_each_member's_sign": {"agree": 8, "disagree": 0}, "on_each_pair's_order": {"agree": 24, "disagree": 0, "too_close_to_tell": 4}, "mean_difference": -0.295, "mean_absolute_difference_as_percent_of_the_mean_size": 41.8, "mean_absolute_difference_in_changes_between_members_as_percent_of_their_mean_size": 22.0}}}, {"quantity": "the level (−1/−2) from the conduction edge, in eV", "methods_and_checks": ["Plane-wave PAW DFT in our DFT code, in periodic amorphous cells of about 72 metal atoms that a learned potential quenched and r²SCAN relaxed. r²SCAN found the structures, and the hybrids are single points there. DD-PBE0 has 1/ε∞ of exact exchange, and HISS is a double range-separated hybrid. Each site is an O that was chosen beside its cell's widest void. \"HSE06, relaxed\" is no single point, but has each structure converged again in HSE06. At each charge DFT relaxed starting structures about the site. Where a first round of those gave a form of the wanted sort, with an even number of electrons, a learned potential proposed more. The lowest form of that sort was taken, which needn't be the lowest in the cell. Where hops were searched, it then settled, step by step, into any lower minimum that it reaches with its charge kept, either over less than 0.2 eV or, if that minimum is no hop away, by a way no higher than its lowest hop. The film wasn't annealed about it. The two added O stay bonded: as a molecule at 0, a superoxide at −1 and a peroxide at −2. Unlike other even forms, the molecule was relaxed with spin, as a triplet, and has to keep at least 1.4 of its spin of 2 on its own atoms. Two separate added O may lie lower, and so may the charge −4, as two oxide ions. The first starts lay within about 3.5 Å of the chosen O, and were followed wherever they relaxed to. No dispersion correction was added, which would lower a molecule's energy in the film. Its turning and rattling are treated as harmonic vibrations, which is crude in a wide void. A formation energy has the Fermi level at the same method's conduction edge, counts O from ½O₂ at rest, and has Kumagai and Oba's correction for a charge's images. A level (q/q′) is the Fermi level at which those charges' lowest forms tie. Unless they say otherwise, levels are counted from the same method's conduction edge in the perfect cell, with its atoms at rest, so a positive one is in the band. The valence edge is that cell's highest filled level, and a level under it means that the holes would rather be in the band. Two charges' forms may lie at different places, and what is calculated from both then includes the energy of that move. A site that has no such form, as one that traps nothing, has no value. At 30 sites of ten such defects in three compositions, r²SCAN's search was repeated with up to twice the starts and other random shakes. Of their 55 forms, 51 kept their energy within 0.05 eV. The other four differed by 0.3 to 0.5 eV (20 to 35% of r²SCAN's mean gap), two each way, so a search can miss a lower form. In cells four times as large, relaxed again in r²SCAN at the lower cutoff and with no new search, 55 formation energies moved by 0.13 eV, and 39 levels by 0.12 (root mean squares; both about 9% of that gap). Those of charged added O, of two holes and of two trapped electrons moved by up to 0.5. At the same structures, 16 r²SCAN levels differed in VASP by 0.04 eV, and 47 formation energies by 0.08 (root mean squares; 3 and 6% of that gap). From each method's conduction edge, 27 two-electron levels of added O, and of N, F or Cl in an O's place, lay on average 0.60 eV higher in r²SCAN than in the RPA with G₀W₀'s edge, and 0.42 higher in HSE06 (20 and 14% of G₀W₀'s gap). DD-PBE0's and HISS's differed from the RPA's by 2 and 4% of it (root mean squares). No energy or level of this defect in an amorphous film was compared with a measurement, so those and their trends with composition are unchecked. We found no sound measured energy of a peroxide of In, Ga or Zn. In crystals, the enthalpies of making Li₂O₂, SrO₂ and BaO₂ from their metals' oxides and O₂ were compared with measured ones, at 298 K and with r²SCAN's harmonic modes. HSE06's were too high by 0.29 eV for each added O (a root mean square; 49% of their size), which misses our bar of 0.2 eV, DD-PBE0's by 49%, HISS's by 41% and r²SCAN's by 27%. HSE06's changes between metals were off by 17% of the measured changes, within our bar of 50%. HSE06's gap of amorphous InGaZnO₄ is 21% under measured ones, and DD-PBE0's and HISS's are 8 to 9% over."], "members": [{"member": "cell 1, site 121", "note": "Its charges' forms lie 5.0 Å apart.", "r²SCAN": -1.18, "HSE06": -1.45, "DD-PBE0": -1.98, "HISS": -1.93, "HSE06, relaxed": -1.47}, {"member": "cell 2, site 75", "r²SCAN": -0.6, "HSE06": -0.82, "DD-PBE0": -1.37, "HISS": -1.27, "HSE06, relaxed": -0.83}, {"member": "cell 3, site 139", "r²SCAN": -0.54, "HSE06": -0.9, "DD-PBE0": -1.47, "HISS": -1.43, "HSE06, relaxed": -0.9}, {"member": "cell 4, site 159", "r²SCAN": -0.55, "HSE06": -0.82, "DD-PBE0": -1.33, "HISS": -1.25, "HSE06, relaxed": -0.82}, {"member": "cell 5, site 101", "r²SCAN": -0.75, "HSE06": -0.96, "DD-PBE0": -1.44, "HISS": -1.27, "HSE06, relaxed": -0.98}, {"member": "cell 6, site 73", "note": "Its charges' forms lie 4.2 Å apart.", "r²SCAN": -0.9, "HSE06": -1.21, "DD-PBE0": -1.75, "HISS": -1.61, "HSE06, relaxed": -1.22}, {"member": "cell 7, site 116", "r²SCAN": -0.25, "HSE06": -0.51, "DD-PBE0": -1.04, "HISS": -0.93, "HSE06, relaxed": -0.53}, {"member": "cell 8, site 145", "r²SCAN": -0.5, "HSE06": -0.69, "DD-PBE0": -1.18, "HISS": -0.98, "HSE06, relaxed": -0.71}], "agreement": {"margin": 0.05, "all methods": {"on_each_member's_sign": {"agree": 8, "disagree": 0}, "on_each_pair's_order": {"agree": 19, "disagree": 2, "too_close_to_tell": 7}}, "HSE06 against r²SCAN": {"on_each_member's_sign": {"agree": 8, "disagree": 0}, "on_each_pair's_order": {"agree": 23, "disagree": 1, "too_close_to_tell": 4}, "mean_difference": -0.261, "mean_absolute_difference_as_percent_of_the_mean_size": 39.7, "mean_absolute_difference_in_changes_between_members_as_percent_of_their_mean_size": 20.1}, "DD-PBE0 against r²SCAN": {"on_each_member's_sign": {"agree": 8, "disagree": 0}, "on_each_pair's_order": {"agree": 22, "disagree": 1, "too_close_to_tell": 5}, "mean_difference": -0.786, "mean_absolute_difference_as_percent_of_the_mean_size": 119.4, "mean_absolute_difference_in_changes_between_members_as_percent_of_their_mean_size": 28.8}, "HISS against r²SCAN": {"on_each_member's_sign": {"agree": 8, "disagree": 0}, "on_each_pair's_order": {"agree": 19, "disagree": 2, "too_close_to_tell": 7}, "mean_difference": -0.675, "mean_absolute_difference_as_percent_of_the_mean_size": 102.5, "mean_absolute_difference_in_changes_between_members_as_percent_of_their_mean_size": 45.3}, "HSE06, relaxed against r²SCAN": {"on_each_member's_sign": {"agree": 8, "disagree": 0}, "on_each_pair's_order": {"agree": 23, "disagree": 1, "too_close_to_tell": 4}, "mean_difference": -0.274, "mean_absolute_difference_as_percent_of_the_mean_size": 41.6, "mean_absolute_difference_in_changes_between_members_as_percent_of_their_mean_size": 18.4}}}, {"quantity": "the correlation energy U, which is the second electron's level less the first's, in eV", "methods_and_checks": ["Plane-wave PAW DFT in our DFT code, in periodic amorphous cells of about 72 metal atoms that a learned potential quenched and r²SCAN relaxed. r²SCAN found the structures, and the hybrids are single points there. DD-PBE0 has 1/ε∞ of exact exchange, and HISS is a double range-separated hybrid. Each site is an O that was chosen beside its cell's widest void. \"HSE06, relaxed\" is no single point, but has each structure converged again in HSE06. At each charge DFT relaxed starting structures about the site. Where a first round of those gave a form of the wanted sort, with an even number of electrons, a learned potential proposed more. The lowest form of that sort was taken, which needn't be the lowest in the cell. Where hops were searched, it then settled, step by step, into any lower minimum that it reaches with its charge kept, either over less than 0.2 eV or, if that minimum is no hop away, by a way no higher than its lowest hop. The film wasn't annealed about it. The two added O stay bonded: as a molecule at 0, a superoxide at −1 and a peroxide at −2. Unlike other even forms, the molecule was relaxed with spin, as a triplet, and has to keep at least 1.4 of its spin of 2 on its own atoms. Two separate added O may lie lower, and so may the charge −4, as two oxide ions. The first starts lay within about 3.5 Å of the chosen O, and were followed wherever they relaxed to. No dispersion correction was added, which would lower a molecule's energy in the film. Its turning and rattling are treated as harmonic vibrations, which is crude in a wide void. A formation energy has the Fermi level at the same method's conduction edge, counts O from ½O₂ at rest, and has Kumagai and Oba's correction for a charge's images. A level (q/q′) is the Fermi level at which those charges' lowest forms tie. Unless they say otherwise, levels are counted from the same method's conduction edge in the perfect cell, with its atoms at rest, so a positive one is in the band. The valence edge is that cell's highest filled level, and a level under it means that the holes would rather be in the band. Two charges' forms may lie at different places, and what is calculated from both then includes the energy of that move. A site that has no such form, as one that traps nothing, has no value. At 30 sites of ten such defects in three compositions, r²SCAN's search was repeated with up to twice the starts and other random shakes. Of their 55 forms, 51 kept their energy within 0.05 eV. The other four differed by 0.3 to 0.5 eV (20 to 35% of r²SCAN's mean gap), two each way, so a search can miss a lower form. In cells four times as large, relaxed again in r²SCAN at the lower cutoff and with no new search, 55 formation energies moved by 0.13 eV, and 39 levels by 0.12 (root mean squares; both about 9% of that gap). Those of charged added O, of two holes and of two trapped electrons moved by up to 0.5. At the same structures, 16 r²SCAN levels differed in VASP by 0.04 eV, and 47 formation energies by 0.08 (root mean squares; 3 and 6% of that gap). From each method's conduction edge, 27 two-electron levels of added O, and of N, F or Cl in an O's place, lay on average 0.60 eV higher in r²SCAN than in the RPA with G₀W₀'s edge, and 0.42 higher in HSE06 (20 and 14% of G₀W₀'s gap). DD-PBE0's and HISS's differed from the RPA's by 2 and 4% of it (root mean squares). No energy or level of this defect in an amorphous film was compared with a measurement, so those and their trends with composition are unchecked. We found no sound measured energy of a peroxide of In, Ga or Zn. In crystals, the enthalpies of making Li₂O₂, SrO₂ and BaO₂ from their metals' oxides and O₂ were compared with measured ones, at 298 K and with r²SCAN's harmonic modes. HSE06's were too high by 0.29 eV for each added O (a root mean square; 49% of their size), which misses our bar of 0.2 eV, DD-PBE0's by 49%, HISS's by 41% and r²SCAN's by 27%. HSE06's changes between metals were off by 17% of the measured changes, within our bar of 50%. HSE06's gap of amorphous InGaZnO₄ is 21% under measured ones, and DD-PBE0's and HISS's are 8 to 9% over."], "members": [{"member": "cell 1, site 121", "note": "Its charges' forms lie up to 6.2 Å apart.", "r²SCAN": -0.79, "HSE06": -0.76, "DD-PBE0": -0.79, "HISS": -0.9, "HSE06, relaxed": -0.77}, {"member": "cell 2, site 75", "r²SCAN": 0.39, "HSE06": 0.58, "DD-PBE0": 0.6, "HISS": 0.71, "HSE06, relaxed": 0.56}, {"member": "cell 3, site 139", "note": "Its charges' forms lie up to 5.8 Å apart.", "r²SCAN": 0.32, "HSE06": 0.13, "DD-PBE0": 0.08, "HISS": -0.04, "HSE06, relaxed": 0.17}, {"member": "cell 4, site 159", "note": "Its charges' forms lie up to 5.1 Å apart.", "r²SCAN": 0.22, "HSE06": 0.26, "DD-PBE0": 0.26, "HISS": 0.24, "HSE06, relaxed": 0.26}, {"member": "cell 5, site 101", "r²SCAN": -0.39, "HSE06": -0.29, "DD-PBE0": -0.24, "HISS": -0.15, "HSE06, relaxed": -0.3}, {"member": "cell 6, site 73", "note": "Its charges' forms lie up to 4.3 Å apart.", "r²SCAN": -0.15, "HSE06": -0.24, "DD-PBE0": -0.28, "HISS": -0.24, "HSE06, relaxed": -0.22}, {"member": "cell 7, site 116", "note": "Its charges' forms lie up to 2.6 Å apart.", "r²SCAN": 0.66, "HSE06": 0.68, "DD-PBE0": 0.69, "HISS": 0.72, "HSE06, relaxed": 0.67}, {"member": "cell 8, site 145", "r²SCAN": 0.11, "HSE06": 0.17, "DD-PBE0": 0.15, "HISS": 0.16, "HSE06, relaxed": 0.16}], "agreement": {"margin": 0.05, "all methods": {"on_each_member's_sign": {"agree": 7, "disagree": 0, "too_close_to_tell": 1}, "on_each_pair's_order": {"agree": 24, "disagree": 3, "too_close_to_tell": 1}}, "HSE06 against r²SCAN": {"on_each_member's_sign": {"agree": 8, "disagree": 0}, "on_each_pair's_order": {"agree": 25, "disagree": 1, "too_close_to_tell": 2}, "mean_difference": 0.02, "mean_absolute_difference_as_percent_of_the_mean_size": 23.8, "mean_absolute_difference_in_changes_between_members_as_percent_of_their_mean_size": 24.0}, "DD-PBE0 against r²SCAN": {"on_each_member's_sign": {"agree": 8, "disagree": 0}, "on_each_pair's_order": {"agree": 25, "disagree": 2, "too_close_to_tell": 1}, "mean_difference": 0.0125, "mean_absolute_difference_as_percent_of_the_mean_size": 27.7, "mean_absolute_difference_in_changes_between_members_as_percent_of_their_mean_size": 30.1}, "HISS against r²SCAN": {"on_each_member's_sign": {"agree": 7, "disagree": 0, "too_close_to_tell": 1}, "on_each_pair's_order": {"agree": 24, "disagree": 3, "too_close_to_tell": 1}, "mean_difference": 0.0162, "mean_absolute_difference_as_percent_of_the_mean_size": 41.3, "mean_absolute_difference_in_changes_between_members_as_percent_of_their_mean_size": 44.9}, "HSE06, relaxed against r²SCAN": {"on_each_member's_sign": {"agree": 8, "disagree": 0}, "on_each_pair's_order": {"agree": 26, "disagree": 1, "too_close_to_tell": 1}, "mean_difference": 0.02, "mean_absolute_difference_as_percent_of_the_mean_size": 19.8, "mean_absolute_difference_in_changes_between_members_as_percent_of_their_mean_size": 20.4}}}, {"quantity": "the formation energy at charge 0, in eV", "methods_and_checks": ["Plane-wave PAW DFT in our DFT code, in periodic amorphous cells of about 72 metal atoms that a learned potential quenched and r²SCAN relaxed. r²SCAN found the structures, and the hybrids are single points there. DD-PBE0 has 1/ε∞ of exact exchange, and HISS is a double range-separated hybrid. Each site is an O that was chosen beside its cell's widest void. \"HSE06, relaxed\" is no single point, but has each structure converged again in HSE06. At each charge DFT relaxed starting structures about the site. Where a first round of those gave a form of the wanted sort, with an even number of electrons, a learned potential proposed more. The lowest form of that sort was taken, which needn't be the lowest in the cell. Where hops were searched, it then settled, step by step, into any lower minimum that it reaches with its charge kept, either over less than 0.2 eV or, if that minimum is no hop away, by a way no higher than its lowest hop. The film wasn't annealed about it. The two added O stay bonded: as a molecule at 0, a superoxide at −1 and a peroxide at −2. Unlike other even forms, the molecule was relaxed with spin, as a triplet, and has to keep at least 1.4 of its spin of 2 on its own atoms. Two separate added O may lie lower, and so may the charge −4, as two oxide ions. The first starts lay within about 3.5 Å of the chosen O, and were followed wherever they relaxed to. No dispersion correction was added, which would lower a molecule's energy in the film. Its turning and rattling are treated as harmonic vibrations, which is crude in a wide void. A formation energy has the Fermi level at the same method's conduction edge, counts O from ½O₂ at rest, and has Kumagai and Oba's correction for a charge's images. A level (q/q′) is the Fermi level at which those charges' lowest forms tie. Unless they say otherwise, levels are counted from the same method's conduction edge in the perfect cell, with its atoms at rest, so a positive one is in the band. The valence edge is that cell's highest filled level, and a level under it means that the holes would rather be in the band. Two charges' forms may lie at different places, and what is calculated from both then includes the energy of that move. A site that has no such form, as one that traps nothing, has no value. At 30 sites of ten such defects in three compositions, r²SCAN's search was repeated with up to twice the starts and other random shakes. Of their 55 forms, 51 kept their energy within 0.05 eV. The other four differed by 0.3 to 0.5 eV (20 to 35% of r²SCAN's mean gap), two each way, so a search can miss a lower form. In cells four times as large, relaxed again in r²SCAN at the lower cutoff and with no new search, 55 formation energies moved by 0.13 eV, and 39 levels by 0.12 (root mean squares; both about 9% of that gap). Those of charged added O, of two holes and of two trapped electrons moved by up to 0.5. At the same structures, 16 r²SCAN levels differed in VASP by 0.04 eV, and 47 formation energies by 0.08 (root mean squares; 3 and 6% of that gap). From each method's conduction edge, 27 two-electron levels of added O, and of N, F or Cl in an O's place, lay on average 0.60 eV higher in r²SCAN than in the RPA with G₀W₀'s edge, and 0.42 higher in HSE06 (20 and 14% of G₀W₀'s gap). DD-PBE0's and HISS's differed from the RPA's by 2 and 4% of it (root mean squares). No energy or level of this defect in an amorphous film was compared with a measurement, so those and their trends with composition are unchecked. We found no sound measured energy of a peroxide of In, Ga or Zn. In crystals, the enthalpies of making Li₂O₂, SrO₂ and BaO₂ from their metals' oxides and O₂ were compared with measured ones, at 298 K and with r²SCAN's harmonic modes. HSE06's were too high by 0.29 eV for each added O (a root mean square; 49% of their size), which misses our bar of 0.2 eV, DD-PBE0's by 49%, HISS's by 41% and r²SCAN's by 27%. HSE06's changes between metals were off by 17% of the measured changes, within our bar of 50%. HSE06's gap of amorphous InGaZnO₄ is 21% under measured ones, and DD-PBE0's and HISS's are 8 to 9% over."], "members": [{"member": "cell 1, site 121", "r²SCAN": 0.67, "HSE06": 1.15, "DD-PBE0": 1.11, "HISS": 1.03, "HSE06, relaxed": 1.13}, {"member": "cell 2, site 75", "r²SCAN": 0.27, "HSE06": 0.79, "DD-PBE0": 0.77, "HISS": 0.74, "HSE06, relaxed": 0.76}, {"member": "cell 3, site 139", "r²SCAN": 0.41, "HSE06": 0.81, "DD-PBE0": 0.77, "HISS": 0.72, "HSE06, relaxed": 0.8}, {"member": "cell 4, site 159", "r²SCAN": 0.4, "HSE06": 0.88, "DD-PBE0": 0.85, "HISS": 0.8, "HSE06, relaxed": 0.86}, {"member": "cell 5, site 101", "r²SCAN": 0.4, "HSE06": 0.82, "DD-PBE0": 0.78, "HISS": 0.71, "HSE06, relaxed": 0.81}, {"member": "cell 6, site 73", "r²SCAN": 1.05, "HSE06": 1.52, "DD-PBE0": 1.49, "HISS": 1.48, "HSE06, relaxed": 1.5}, {"member": "cell 7, site 116", "r²SCAN": 0.31, "HSE06": 0.71, "DD-PBE0": 0.68, "HISS": 0.61, "HSE06, relaxed": 0.7}, {"member": "cell 8, site 145", "r²SCAN": 0.74, "HSE06": 1.16, "DD-PBE0": 1.11, "HISS": 1.03, "HSE06, relaxed": 1.15}], "agreement": {"margin": 0.05, "all methods": {"on_each_member's_sign": {"agree": 8, "disagree": 0}, "on_each_pair's_order": {"agree": 21, "disagree": 0, "too_close_to_tell": 7}}, "HSE06 against r²SCAN": {"on_each_member's_sign": {"agree": 8, "disagree": 0}, "on_each_pair's_order": {"agree": 21, "disagree": 0, "too_close_to_tell": 7}, "mean_difference": 0.449, "mean_absolute_difference_as_percent_of_the_mean_size": 84.5, "mean_absolute_difference_in_changes_between_members_as_percent_of_their_mean_size": 17.4}, "DD-PBE0 against r²SCAN": {"on_each_member's_sign": {"agree": 8, "disagree": 0}, "on_each_pair's_order": {"agree": 21, "disagree": 0, "too_close_to_tell": 7}, "mean_difference": 0.414, "mean_absolute_difference_as_percent_of_the_mean_size": 77.9, "mean_absolute_difference_in_changes_between_members_as_percent_of_their_mean_size": 19.6}, "HISS against r²SCAN": {"on_each_member's_sign": {"agree": 8, "disagree": 0}, "on_each_pair's_order": {"agree": 21, "disagree": 0, "too_close_to_tell": 7}, "mean_difference": 0.359, "mean_absolute_difference_as_percent_of_the_mean_size": 67.5, "mean_absolute_difference_in_changes_between_members_as_percent_of_their_mean_size": 26.5}, "HSE06, relaxed against r²SCAN": {"on_each_member's_sign": {"agree": 8, "disagree": 0}, "on_each_pair's_order": {"agree": 21, "disagree": 0, "too_close_to_tell": 7}, "mean_difference": 0.432, "mean_absolute_difference_as_percent_of_the_mean_size": 81.4, "mean_absolute_difference_in_changes_between_members_as_percent_of_their_mean_size": 14.7}}}, {"quantity": "the formation energy at charge −1, in eV", "methods_and_checks": ["Plane-wave PAW DFT in our DFT code, in periodic amorphous cells of about 72 metal atoms that a learned potential quenched and r²SCAN relaxed. r²SCAN found the structures, and the hybrids are single points there. DD-PBE0 has 1/ε∞ of exact exchange, and HISS is a double range-separated hybrid. Each site is an O that was chosen beside its cell's widest void. \"HSE06, relaxed\" is no single point, but has each structure converged again in HSE06. At each charge DFT relaxed starting structures about the site. Where a first round of those gave a form of the wanted sort, with an even number of electrons, a learned potential proposed more. The lowest form of that sort was taken, which needn't be the lowest in the cell. Where hops were searched, it then settled, step by step, into any lower minimum that it reaches with its charge kept, either over less than 0.2 eV or, if that minimum is no hop away, by a way no higher than its lowest hop. The film wasn't annealed about it. The two added O stay bonded: as a molecule at 0, a superoxide at −1 and a peroxide at −2. Unlike other even forms, the molecule was relaxed with spin, as a triplet, and has to keep at least 1.4 of its spin of 2 on its own atoms. Two separate added O may lie lower, and so may the charge −4, as two oxide ions. The first starts lay within about 3.5 Å of the chosen O, and were followed wherever they relaxed to. No dispersion correction was added, which would lower a molecule's energy in the film. Its turning and rattling are treated as harmonic vibrations, which is crude in a wide void. A formation energy has the Fermi level at the same method's conduction edge, counts O from ½O₂ at rest, and has Kumagai and Oba's correction for a charge's images. A level (q/q′) is the Fermi level at which those charges' lowest forms tie. Unless they say otherwise, levels are counted from the same method's conduction edge in the perfect cell, with its atoms at rest, so a positive one is in the band. The valence edge is that cell's highest filled level, and a level under it means that the holes would rather be in the band. Two charges' forms may lie at different places, and what is calculated from both then includes the energy of that move. A site that has no such form, as one that traps nothing, has no value. At 30 sites of ten such defects in three compositions, r²SCAN's search was repeated with up to twice the starts and other random shakes. Of their 55 forms, 51 kept their energy within 0.05 eV. The other four differed by 0.3 to 0.5 eV (20 to 35% of r²SCAN's mean gap), two each way, so a search can miss a lower form. In cells four times as large, relaxed again in r²SCAN at the lower cutoff and with no new search, 55 formation energies moved by 0.13 eV, and 39 levels by 0.12 (root mean squares; both about 9% of that gap). Those of charged added O, of two holes and of two trapped electrons moved by up to 0.5. At the same structures, 16 r²SCAN levels differed in VASP by 0.04 eV, and 47 formation energies by 0.08 (root mean squares; 3 and 6% of that gap). From each method's conduction edge, 27 two-electron levels of added O, and of N, F or Cl in an O's place, lay on average 0.60 eV higher in r²SCAN than in the RPA with G₀W₀'s edge, and 0.42 higher in HSE06 (20 and 14% of G₀W₀'s gap). DD-PBE0's and HISS's differed from the RPA's by 2 and 4% of it (root mean squares). No energy or level of this defect in an amorphous film was compared with a measurement, so those and their trends with composition are unchecked. We found no sound measured energy of a peroxide of In, Ga or Zn. In crystals, the enthalpies of making Li₂O₂, SrO₂ and BaO₂ from their metals' oxides and O₂ were compared with measured ones, at 298 K and with r²SCAN's harmonic modes. HSE06's were too high by 0.29 eV for each added O (a root mean square; 49% of their size), which misses our bar of 0.2 eV, DD-PBE0's by 49%, HISS's by 41% and r²SCAN's by 27%. HSE06's changes between metals were off by 17% of the measured changes, within our bar of 50%. HSE06's gap of amorphous InGaZnO₄ is 21% under measured ones, and DD-PBE0's and HISS's are 8 to 9% over."], "members": [{"member": "cell 1, site 121", "r²SCAN": 0.28, "HSE06": 0.46, "DD-PBE0": -0.07, "HISS": 0.0, "HSE06, relaxed": 0.44}, {"member": "cell 2, site 75", "r²SCAN": -0.73, "HSE06": -0.6, "DD-PBE0": -1.2, "HISS": -1.24, "HSE06, relaxed": -0.63}, {"member": "cell 3, site 139", "r²SCAN": -0.45, "HSE06": -0.22, "DD-PBE0": -0.77, "HISS": -0.67, "HSE06, relaxed": -0.28}, {"member": "cell 4, site 159", "r²SCAN": -0.38, "HSE06": -0.2, "DD-PBE0": -0.74, "HISS": -0.69, "HSE06, relaxed": -0.21}, {"member": "cell 5, site 101", "r²SCAN": 0.04, "HSE06": 0.16, "DD-PBE0": -0.42, "HISS": -0.41, "HSE06, relaxed": 0.14}, {"member": "cell 6, site 73", "r²SCAN": 0.29, "HSE06": 0.55, "DD-PBE0": 0.02, "HISS": 0.12, "HSE06, relaxed": 0.51}, {"member": "cell 7, site 116", "r²SCAN": -0.6, "HSE06": -0.47, "DD-PBE0": -1.05, "HISS": -1.03, "HSE06, relaxed": -0.5}, {"member": "cell 8, site 145", "r²SCAN": 0.13, "HSE06": 0.31, "DD-PBE0": -0.22, "HISS": -0.12, "HSE06, relaxed": 0.28}], "agreement": {"margin": 0.05, "all methods": {"on_each_member's_sign": {"agree": 4, "disagree": 3, "too_close_to_tell": 1}, "on_each_pair's_order": {"agree": 26, "disagree": 0, "too_close_to_tell": 2}}, "HSE06 against r²SCAN": {"on_each_member's_sign": {"agree": 7, "disagree": 0, "too_close_to_tell": 1}, "on_each_pair's_order": {"agree": 26, "disagree": 0, "too_close_to_tell": 2}, "mean_difference": 0.176, "mean_absolute_difference_as_percent_of_the_mean_size": 48.6, "mean_absolute_difference_in_changes_between_members_as_percent_of_their_mean_size": 11.9}, "DD-PBE0 against r²SCAN": {"on_each_member's_sign": {"agree": 4, "disagree": 2, "too_close_to_tell": 2}, "on_each_pair's_order": {"agree": 26, "disagree": 0, "too_close_to_tell": 2}, "mean_difference": -0.379, "mean_absolute_difference_as_percent_of_the_mean_size": 104.5, "mean_absolute_difference_in_changes_between_members_as_percent_of_their_mean_size": 17.6}, "HISS against r²SCAN": {"on_each_member's_sign": {"agree": 5, "disagree": 1, "too_close_to_tell": 2}, "on_each_pair's_order": {"agree": 26, "disagree": 0, "too_close_to_tell": 2}, "mean_difference": -0.328, "mean_absolute_difference_as_percent_of_the_mean_size": 90.3, "mean_absolute_difference_in_changes_between_members_as_percent_of_their_mean_size": 29.9}, "HSE06, relaxed against r²SCAN": {"on_each_member's_sign": {"agree": 7, "disagree": 0, "too_close_to_tell": 1}, "on_each_pair's_order": {"agree": 27, "disagree": 0, "too_close_to_tell": 1}, "mean_difference": 0.146, "mean_absolute_difference_as_percent_of_the_mean_size": 40.3, "mean_absolute_difference_in_changes_between_members_as_percent_of_their_mean_size": 10.3}}}, {"quantity": "the formation energy at charge −2, in eV", "methods_and_checks": ["Plane-wave PAW DFT in our DFT code, in periodic amorphous cells of about 72 metal atoms that a learned potential quenched and r²SCAN relaxed. r²SCAN found the structures, and the hybrids are single points there. DD-PBE0 has 1/ε∞ of exact exchange, and HISS is a double range-separated hybrid. Each site is an O that was chosen beside its cell's widest void. \"HSE06, relaxed\" is no single point, but has each structure converged again in HSE06. At each charge DFT relaxed starting structures about the site. Where a first round of those gave a form of the wanted sort, with an even number of electrons, a learned potential proposed more. The lowest form of that sort was taken, which needn't be the lowest in the cell. Where hops were searched, it then settled, step by step, into any lower minimum that it reaches with its charge kept, either over less than 0.2 eV or, if that minimum is no hop away, by a way no higher than its lowest hop. The film wasn't annealed about it. The two added O stay bonded: as a molecule at 0, a superoxide at −1 and a peroxide at −2. Unlike other even forms, the molecule was relaxed with spin, as a triplet, and has to keep at least 1.4 of its spin of 2 on its own atoms. Two separate added O may lie lower, and so may the charge −4, as two oxide ions. The first starts lay within about 3.5 Å of the chosen O, and were followed wherever they relaxed to. No dispersion correction was added, which would lower a molecule's energy in the film. Its turning and rattling are treated as harmonic vibrations, which is crude in a wide void. A formation energy has the Fermi level at the same method's conduction edge, counts O from ½O₂ at rest, and has Kumagai and Oba's correction for a charge's images. A level (q/q′) is the Fermi level at which those charges' lowest forms tie. Unless they say otherwise, levels are counted from the same method's conduction edge in the perfect cell, with its atoms at rest, so a positive one is in the band. The valence edge is that cell's highest filled level, and a level under it means that the holes would rather be in the band. Two charges' forms may lie at different places, and what is calculated from both then includes the energy of that move. A site that has no such form, as one that traps nothing, has no value. At 30 sites of ten such defects in three compositions, r²SCAN's search was repeated with up to twice the starts and other random shakes. Of their 55 forms, 51 kept their energy within 0.05 eV. The other four differed by 0.3 to 0.5 eV (20 to 35% of r²SCAN's mean gap), two each way, so a search can miss a lower form. In cells four times as large, relaxed again in r²SCAN at the lower cutoff and with no new search, 55 formation energies moved by 0.13 eV, and 39 levels by 0.12 (root mean squares; both about 9% of that gap). Those of charged added O, of two holes and of two trapped electrons moved by up to 0.5. At the same structures, 16 r²SCAN levels differed in VASP by 0.04 eV, and 47 formation energies by 0.08 (root mean squares; 3 and 6% of that gap). From each method's conduction edge, 27 two-electron levels of added O, and of N, F or Cl in an O's place, lay on average 0.60 eV higher in r²SCAN than in the RPA with G₀W₀'s edge, and 0.42 higher in HSE06 (20 and 14% of G₀W₀'s gap). DD-PBE0's and HISS's differed from the RPA's by 2 and 4% of it (root mean squares). No energy or level of this defect in an amorphous film was compared with a measurement, so those and their trends with composition are unchecked. We found no sound measured energy of a peroxide of In, Ga or Zn. In crystals, the enthalpies of making Li₂O₂, SrO₂ and BaO₂ from their metals' oxides and O₂ were compared with measured ones, at 298 K and with r²SCAN's harmonic modes. HSE06's were too high by 0.29 eV for each added O (a root mean square; 49% of their size), which misses our bar of 0.2 eV, DD-PBE0's by 49%, HISS's by 41% and r²SCAN's by 27%. HSE06's changes between metals were off by 17% of the measured changes, within our bar of 50%. HSE06's gap of amorphous InGaZnO₄ is 21% under measured ones, and DD-PBE0's and HISS's are 8 to 9% over."], "members": [{"member": "cell 1, site 121", "r²SCAN": -0.89, "HSE06": -0.99, "DD-PBE0": -2.05, "HISS": -1.92, "HSE06, relaxed": -1.03}, {"member": "cell 2, site 75", "r²SCAN": -1.32, "HSE06": -1.43, "DD-PBE0": -2.57, "HISS": -2.51, "HSE06, relaxed": -1.46}, {"member": "cell 3, site 139", "r²SCAN": -0.99, "HSE06": -1.12, "DD-PBE0": -2.24, "HISS": -2.1, "HSE06, relaxed": -1.18}, {"member": "cell 4, site 159", "r²SCAN": -0.92, "HSE06": -1.01, "DD-PBE0": -2.07, "HISS": -1.94, "HSE06, relaxed": -1.04}, {"member": "cell 5, site 101", "r²SCAN": -0.72, "HSE06": -0.8, "DD-PBE0": -1.86, "HISS": -1.68, "HSE06, relaxed": -0.84}, {"member": "cell 6, site 73", "r²SCAN": -0.61, "HSE06": -0.67, "DD-PBE0": -1.73, "HISS": -1.49, "HSE06, relaxed": -0.71}, {"member": "cell 7, site 116", "r²SCAN": -0.85, "HSE06": -0.98, "DD-PBE0": -2.09, "HISS": -1.96, "HSE06, relaxed": -1.02}, {"member": "cell 8, site 145", "r²SCAN": -0.36, "HSE06": -0.38, "DD-PBE0": -1.4, "HISS": -1.1, "HSE06, relaxed": -0.43}], "agreement": {"margin": 0.05, "all methods": {"on_each_member's_sign": {"agree": 8, "disagree": 0}, "on_each_pair's_order": {"agree": 25, "disagree": 0, "too_close_to_tell": 3}}, "HSE06 against r²SCAN": {"on_each_member's_sign": {"agree": 8, "disagree": 0}, "on_each_pair's_order": {"agree": 25, "disagree": 0, "too_close_to_tell": 3}, "mean_difference": -0.09, "mean_absolute_difference_as_percent_of_the_mean_size": 10.8, "mean_absolute_difference_in_changes_between_members_as_percent_of_their_mean_size": 13.2}, "DD-PBE0 against r²SCAN": {"on_each_member's_sign": {"agree": 8, "disagree": 0}, "on_each_pair's_order": {"agree": 25, "disagree": 0, "too_close_to_tell": 3}, "mean_difference": -1.17, "mean_absolute_difference_as_percent_of_the_mean_size": 140.4, "mean_absolute_difference_in_changes_between_members_as_percent_of_their_mean_size": 26.2}, "HISS against r²SCAN": {"on_each_member's_sign": {"agree": 8, "disagree": 0}, "on_each_pair's_order": {"agree": 25, "disagree": 0, "too_close_to_tell": 3}, "mean_difference": -1.0, "mean_absolute_difference_as_percent_of_the_mean_size": 120.7, "mean_absolute_difference_in_changes_between_members_as_percent_of_their_mean_size": 51.4}, "HSE06, relaxed against r²SCAN": {"on_each_member's_sign": {"agree": 8, "disagree": 0}, "on_each_pair's_order": {"agree": 25, "disagree": 0, "too_close_to_tell": 3}, "mean_difference": -0.131, "mean_absolute_difference_as_percent_of_the_mean_size": 15.8, "mean_absolute_difference_in_changes_between_members_as_percent_of_their_mean_size": 13.7}}}]}